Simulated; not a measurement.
{"formula": "La2Pt4GaP3", "space_group": "P-4m2", "property": "electric field gradients and quadrupole couplings", "method": {"name": "r²SCAN", "program": "dft", "known_error": "In our tests on 74 crystals, 83 quadrupole couplings of various elements lay typically 10% from the measured ones, and within 25% four times in five, though small ones can be far off."}, "notes": ["The gradients are for atoms at rest. Vzz is the tensor's principal value of largest size. A coupling is the size of eQVzz/h, for the isotope's tabulated quadrupole moment Q (Stone, IAEA, INDC(NDS)-0833, 2021). A site's number counts its element's sites in the structure's order.", "Spin–orbit coupling is left out, which can move the gradients at and beside Pt. In our tests it moved some heavy elements' by next to nothing, and Bi's in Bi₂Se₃ by over half."], "caution": "Some of these results are doubtful; see the notes after them.", "structure": {"cell": {"a": 4.297, "c": 9.884}, "sites": [["La", "2g", 0, 0.5, 0.247], ["Pt", "1a", 0, 0, 0], ["Pt", "1b", 0.5, 0.5, 0], ["Pt", "2g", 0, 0.5, 0.6267], ["Ga", "1c", 0.5, 0.5, 0.5], ["P", "1d", 0, 0, 0.5], ["P", "2g", 0, 0.5, 0.8686]], "relaxed_in": "r²SCAN", "starting_structure": "a calculated one from the Alexandria database"}, "values": {"sites": {"La": {"Vzz_1e21_V_per_m2": -4.21, "asymmetry": 0.02, "isotope": "139La", "quadrupole_coupling_size_MHz": 21.0, "highest_NQR_line_MHz": 4.49}, "Pt1": {"Vzz_1e21_V_per_m2": null}, "Pt2": {"Vzz_1e21_V_per_m2": null}, "Pt3": {"Vzz_1e21_V_per_m2": null}, "Ga": {"Vzz_1e21_V_per_m2": -6.92, "asymmetry": 0.0, "Vzz_axis": "along c", "isotope": "69Ga", "quadrupole_coupling_size_MHz": 28.6, "highest_NQR_line_MHz": 14.3}, "P1": {"Vzz_1e21_V_per_m2": -2.87, "asymmetry": 0.0}, "P2": {"Vzz_1e21_V_per_m2": -1.51, "asymmetry": 0.85}}}, "ground_state": {"method": "r²SCAN", "program": "dft", "energy_above_hull_meV_per_atom": 109, "magnetic_order": "none"}, "notes_on_the_results": {"notes": ["In 10²¹ V/m², Vzz comes out as −5.66 (asymmetry 0.00) at Pt1, −6.48 (asymmetry 0.00) at Pt2 and −7.59 (asymmetry 0.64) at Pt3. That isn't given as a value, since it's what is left of large parts that cancel, on which our codes have disagreed.", "By Löwdin's projections, Ga's p orbital along the axis of Vzz holds 0.90 electrons, and the two across it 0.69 each on average. These counts move charge from anions to cations, so they compare only between sites with like neighbours, and to about 0.03 electron. In our tests such counts followed large changes of a gradient, but not always those of about 10%.", "At La, P1 and P2, a coarser mesh of k-points may change the gradient by up to a quarter, or by 0.04 × 10²¹ V/m² where it is small.", "Where the asymmetry is near 1, Vzz's sign and axis say little."]}, "run_times": {"this_property": ["r²SCAN single point with electric field gradients (10 atoms, 2,250 k-points): 47 s on 16 vCPUs (Intel Xeon).", "r²SCAN single point with electric field gradients (10 atoms, 1,024 k-points): 75 s on 4 vCPUs (Intel Xeon).", "r²SCAN single point (10 atoms, 486 k-points): 37 s on 4 vCPUs (Intel Xeon).", "Together these used 20 vCPU-minutes."]}}